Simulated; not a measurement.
{"material": "R-3m PtTe(0001) on Fd-3m MgCu₂(110)", "family": "joints between two conductors", "design": {"substrate": "MgCu2", "film": "PtTe", "fit": 1}, "method": "One abrupt interface between two stoichiometric slabs in vacuum, at 0 K, with the film strained to the substrate. Indices are on the axes of each space group's standard setting. Each crystal was relaxed beforehand in r²SCAN+rVV10 in VASP. The learned potential PET-MAD ranked its faces and endings, and with D3 chose the arrangement, and but for magnetic metals and some other magnets set the film's thinning and inner displacements and each slab's far face, which DFT holds as they are. r²SCAN+rVV10 in our DFT code (PAW, 480 eV, dipole correction) relaxed up to 6 Å on each side of the interface, and the same atoms of each slab alone, for up to three pairs of endings. The values are those of the pair with the highest work of separation less the cost of its two cuts, which is the potential's less what the bare slabs gain in DFT.", "check_against_measurements": {"summary": "The works were compared with published values for 30 pairs. The 6 pairs of solid elements, whose values rest on estimated surface energies, were 0.27 J/m² off (root mean square), but the 24 of a metal on a carbide, nitride or boride, mostly measured as liquid drops and then raised by 28% (the median by which the solid metals' calculated surface energies exceed their liquids' measured surface tensions), were 1.3 J/m² too high on average, and their differences hardly beat predicting none (1.15 against 1.26 J/m²). The work functions of 41 faces, nearly all of elements, were 0.31 eV off, and 0.11 eV too low on average. Works between other compounds, and the distance, are unchecked. About a fifth of the library was added after this comparison: most of its magnets, ordered alloys and semimetals, every crystal of over 24 atoms, and those with Pr, Nd or a noble gas.", "properties": {"work of separation": {"bar": "missed, with an error in a change of 1.18 J/m², against a bar of 0.45 and 1.44 for predicting no change", "least_change_taken_as_resolved": "1.45 J/m²"}, "contact potential": {"bar": "missed, with an error in a change of 0.41 eV, against a bar of 0.30 and 0.82 for predicting no change", "least_change_taken_as_resolved": "0.45 eV"}}}, "warnings": ["Nothing tests how far the two crystals would react in time, or whether this interface could be grown. Other faces, endings or oxygen contents can give very different values."], "substrate": {"formula": "MgCu2", "space_group": "Fd-3m", "lattice_lengths_A": [6.94, 6.94, 6.94], "face": "(110)", "cells_in_the_ending": 1, "outer_planes_before_relaxing": "Cu₂, Mg₂Cu₂ at 1.2 Å, Cu₂ at 2.5 Å", "on_the_relaxed_bare_face": "each element's outermost atom lies at a depth of 0.0 Å for Cu and 1.0 Å for Mg", "bare_work_function_eV": 4.14}, "film": {"formula": "PtTe", "space_group": "R-3m", "lattice_lengths_A": [3.96, 3.96, 20.328], "face": "(0001)", "cells_in_the_ending": 1, "outer_planes_before_relaxing": "Te, Pt at 1.2 Å, Pt at 2.7 Å", "on_the_relaxed_bare_face": "each element's outermost atom lies at a depth of 0.0 Å for Te and 1.2 Å for Pt", "note": "The lattice lengths are the unstrained crystal's, and the bare levels the strained film's.", "bare_work_function_eV": 4.78}, "fit": "10 cells of PtTe(0001) on 4 of MgCu₂(110), with [10-10] along [001], in 136.2 Å² and 200 atoms; the film is strained by +1.2% and −0.9% in the plane and +0.0% along its normal", "values": {"work_of_separation_J_per_m2": 1.69, "shortest_distance_across_A": 2.52, "contact_potential_eV": 0.63}, "standard_errors": {}, "definitions": {"work_of_separation_J_per_m2": "The energy to part the interface into two relaxed slabs, with the film still strained.", "shortest_distance_across_A": "The shortest distance between an atom of the substrate and one of the film.", "contact_potential_eV": "The film's work function less the substrate's, on the bare faces that join."}, "search": ["the learned potential PET-MAD, with D3's dispersion, relaxed 32 placings of 3 pairs of endings, and has a work of separation of 1.85 J/m² for this one", "MgCu₂ ends, before relaxing and in one cell of its face, in Cu₂, Mg₂Cu₂ at 1.2 Å, Cu₂ at 2.5 Å", "PtTe ends, before relaxing and in one cell of its face, in Te, Pt at 1.2 Å, Pt at 2.7 Å"], "other_endings": ["in the same DFT with MgCu₂ ending in Cu, Mg₂Cu₂ at 1.2 Å, Cu₂ at 2.5 Å (the cut goes through a plane of Cu₂, and leaves it partly filled, with Cu), which ranks 0.28 J/m² behind: contact potential +0.73 eV and work of separation 1.42 J/m², with a bare work function of 4.04 eV for MgCu₂ and Te–Cu nearest across (its joined cell's furthest atom, of Te, moved 0.33 Å)", "in the same DFT with MgCu₂ ending in Mg₂Cu₂, Cu₂ at 1.2 Å, Mg₂Cu₂ at 2.5 Å, which ranks 0.46 J/m² behind: contact potential +0.79 eV and work of separation 1.23 J/m², with a bare work function of 3.98 eV for MgCu₂ and Te–Cu nearest across (its joined cell's furthest atom, of Mg, moved 0.27 Å)"], "bonding": "shortest distance across 2.52 Å (Te–Cu, the film's atom first); contacts within 1.17 times their covalent radii and 0.7 Å of both atoms' shortest: Te–Cu 19.1 per nm² at 2.52–3.13 Å, Pt–Cu 3.7 per nm² at 2.73–2.89 Å, Te–Mg 3.7 per nm² at 2.88–3.07 Å", "structure": {"cell_A": [[0.0, 6.94, 0.0], [-19.628, 0.0, 0.0], [0.0, 0.0, 38.4]], "symbols": "Mg Mg Cu Cu Cu Cu Mg Mg Cu Cu Cu Cu Mg Mg Cu Cu Cu Cu Mg Mg Cu Cu Cu Cu Mg Mg Cu Cu Cu Cu Mg Mg Cu Cu Cu Cu Mg Mg Cu Cu Cu Cu Mg Mg Cu Cu Cu Cu Mg Mg Cu Cu Cu Cu Mg Mg Cu Cu Cu Cu Mg Mg Cu Cu Cu Cu Mg Mg Cu Cu Cu Cu Mg Mg Cu Cu Cu Cu Mg Mg Cu Cu Cu Cu Mg Mg Cu Cu Cu Cu Mg Mg Cu Cu Cu Cu Mg Mg Cu Cu Cu Cu Mg Mg Cu Cu Cu Cu Mg Mg Cu Cu Cu Cu Mg Mg Cu Cu Cu Cu Te Pt Pt Te Te Pt Pt Te Te Pt Pt Te Te Pt Pt Te Te Pt Pt Te Te Pt Pt Te Te Pt Pt Te Te Pt Pt Te Te Pt Pt Te Te Pt Pt Te Te Pt Pt Te Te Pt Pt Te Te Pt Pt Te Te Pt Pt Te Te Pt Pt Te Te Pt Pt Te Te Pt Pt Te Te Pt Pt Te Te Pt Pt Te Te Pt Pt Te", "substrate_atoms": 120, "positions_from_the_learned_potential_A": [[-14.72, 5.3, 7.65], [-12.27, 3.38, 7.65], [-11.04, 0.87, 7.73], [-13.49, 0.87, 7.73], [-12.27, 5.98, 8.66], [-14.72, 2.7, 8.66], [-12.27, 1.71, 10.05], [-14.72, 0.02, 10.05], [-13.5, 4.34, 9.99], [-11.04, 4.34, 9.99], [-14.72, 2.6, 11.18], [-12.27, 6.07, 11.18], [-14.72, 5.2, 12.41], [-12.27, 3.47, 12.41], [-11.04, 0.87, 12.41], [-13.49, 0.87, 12.41], [-12.27, 6.09, 13.63], [-14.73, 2.61, 13.63], [-12.28, 1.73, 14.85], [-14.73, 0.02, 14.85], [-13.5, 4.36, 14.84], [-11.04, 4.35, 14.83], [-14.73, 2.65, 16.08], [-12.26, 6.09, 16.08], [-14.72, 5.34, 17.34], [-12.24, 3.46, 17.24], [-11.02, 0.91, 17.27], [-13.49, 0.91, 17.29], [-12.14, 6.07, 18.45], [-14.71, 2.88, 18.46], [-9.82, 5.3, 7.65], [-7.36, 3.38, 7.65], [-6.13, 0.87, 7.73], [-8.59, 0.87, 7.73], [-7.36, 5.98, 8.66], [-9.81, 2.7, 8.66], [-7.36, 1.71, 10.05], [-9.81, 0.02, 10.05], [-8.59, 4.34, 9.99], [-6.14, 4.34, 9.99], [-9.82, 2.6, 11.18], [-7.36, 6.07, 11.18], [-9.81, 5.2, 12.41], [-7.36, 3.47, 12.41], [-6.13, 0.87, 12.41], [-8.59, 0.87, 12.41], [-7.36, 6.08, 13.62], [-9.83, 2.6, 13.62], [-7.35, 1.7, 14.79], [-9.82, 0.03, 14.82], [-8.59, 4.33, 14.79], [-6.13, 4.3, 14.79], [-9.79, 2.63, 16.06], [-7.33, 5.99, 16.06], [-9.76, 5.24, 17.19], [-7.33, 3.38, 17.21], [-6.14, 0.82, 17.24], [-8.57, 0.82, 17.16], [-7.29, 5.9, 18.46], [-9.69, 2.64, 18.45], [-4.91, 5.3, 7.65], [-2.46, 3.38, 7.65], [-1.23, 0.87, 7.73], [-3.68, 0.87, 7.73], [-2.45, 5.98, 8.66], [-4.91, 2.7, 8.66], [-2.45, 1.71, 10.05], [-4.91, 0.02, 10.05], [-3.68, 4.34, 9.99], [-1.23, 4.34, 9.99], [-4.91, 2.6, 11.18], [-2.45, 6.07, 11.18], [-4.91, 5.2, 12.41], [-2.45, 3.47, 12.41], [-1.23, 0.87, 12.41], [-3.68, 0.87, 12.41], [-2.46, 6.07, 13.62], [-4.91, 2.57, 13.61], [-2.46, 1.69, 14.79], [-4.91, 0.01, 14.81], [-3.69, 4.3, 14.79], [-1.23, 4.32, 14.8], [-4.91, 2.58, 16.05], [-2.48, 6.0, 16.05], [-4.91, 5.21, 17.14], [-2.49, 3.38, 17.2], [-1.25, 0.82, 17.16], [-3.68, 0.82, 17.23], [-2.53, 5.9, 18.45], [-4.9, 2.57, 18.47], [-0.0, 5.3, 7.65], [-17.18, 3.38, 7.65], [-15.95, 0.87, 7.73], [-18.4, 0.87, 7.73], [-17.18, 5.98, 8.66], [-0.0, 2.7, 8.66], [-17.17, 1.71, 10.05], [-19.63, 0.02, 10.05], [-18.4, 4.34, 9.99], [-15.95, 4.34, 9.99], [-0.0, 2.6, 11.18], [-17.18, 6.07, 11.18], [0.0, 5.2, 12.41], [-17.17, 3.47, 12.41], [-15.95, 0.87, 12.41], [-18.4, 0.87, 12.41], [-17.17, 6.09, 13.63], [-19.62, 2.6, 13.62], [-17.17, 1.74, 14.86], [-19.62, 0.02, 14.82], [-18.4, 4.35, 14.83], [-15.95, 4.36, 14.85], [-0.02, 2.63, 16.06], [-17.18, 6.1, 16.08], [-0.06, 5.24, 17.19], [-17.21, 3.46, 17.25], [-15.94, 0.91, 17.33], [-18.42, 0.92, 17.28], [-17.34, 6.06, 18.46], [-0.14, 2.64, 18.45], [-14.74, 5.75, 30.75], [-12.77, 4.57, 29.52], [-14.74, 3.4, 28.03], [-12.77, 2.22, 26.78], [-12.76, 4.48, 24.14], [-14.74, 3.27, 22.93], [-14.74, 5.54, 21.5], [-12.9, 4.31, 20.09], [-18.66, 5.75, 30.75], [-16.7, 4.57, 29.52], [-18.66, 3.4, 28.03], [-16.7, 2.22, 26.78], [-16.71, 4.48, 24.15], [-18.65, 3.33, 22.8], [-18.58, 5.63, 21.35], [-16.56, 4.3, 20.1], [-16.7, 2.28, 30.75], [-14.74, 1.1, 29.52], [-16.7, 6.87, 28.03], [-14.73, 5.69, 26.78], [-14.74, 0.99, 24.17], [-16.7, 6.76, 22.89], [-16.65, 2.07, 21.46], [-14.74, 0.83, 20.09], [-2.96, 5.75, 30.75], [-1.0, 4.57, 29.52], [-2.96, 3.4, 28.03], [-0.99, 2.22, 26.78], [-1.0, 4.57, 23.98], [-2.94, 3.41, 22.68], [-2.93, 5.75, 21.24], [-0.89, 4.56, 20.0], [-1.0, 2.28, 30.75], [-18.66, 1.1, 29.52], [-1.0, 6.87, 28.03], [-18.66, 5.69, 26.78], [-18.67, 1.06, 24.08], [-0.97, 6.86, 22.71], [-0.93, 2.21, 21.24], [-18.52, 0.97, 20.04], [-6.89, 5.75, 30.75], [-4.92, 4.57, 29.52], [-6.88, 3.4, 28.03], [-4.92, 2.22, 26.78], [-4.93, 4.58, 23.92], [-6.91, 3.41, 22.68], [-6.92, 5.75, 21.24], [-4.93, 4.65, 19.98], [-4.92, 2.28, 30.75], [-2.96, 1.1, 29.52], [-4.92, 6.87, 28.03], [-2.96, 5.69, 26.78], [-2.95, 1.11, 23.92], [-4.93, 6.9, 22.67], [-4.93, 2.27, 21.23], [-2.92, 1.15, 19.89], [-10.81, 5.75, 30.75], [-8.85, 4.57, 29.52], [-10.81, 3.4, 28.03], [-8.85, 2.22, 26.78], [-8.85, 4.56, 23.98], [-10.83, 3.33, 22.79], [-10.9, 5.64, 21.35], [-8.95, 4.56, 20.0], [-8.85, 2.28, 30.75], [-6.89, 1.1, 29.52], [-8.85, 6.87, 28.03], [-6.88, 5.69, 26.78], [-6.9, 1.11, 23.93], [-8.89, 6.86, 22.72], [-8.91, 2.21, 21.24], [-6.93, 1.15, 19.89], [-12.77, 2.28, 30.75], [-10.81, 1.1, 29.52], [-12.77, 6.87, 28.03], [-10.81, 5.69, 26.78], [-10.8, 1.06, 24.07], [-12.78, 6.76, 22.89], [-12.83, 2.07, 21.45], [-10.95, 0.98, 20.04]], "relaxed_positions_A": [[-14.72, 5.3, 7.65], [-12.27, 3.38, 7.65], [-11.04, 0.87, 7.73], [-13.49, 0.87, 7.73], [-12.27, 5.98, 8.66], [-14.72, 2.7, 8.66], [-12.27, 1.71, 10.05], [-14.72, 0.02, 10.05], [-13.5, 4.34, 9.99], [-11.04, 4.34, 9.99], [-14.72, 2.6, 11.18], [-12.27, 6.07, 11.18], [-14.72, 5.2, 12.41], [-12.27, 3.47, 12.41], [-11.04, 0.87, 12.41], [-13.49, 0.87, 12.41], [-12.27, 6.08, 13.65], [-14.72, 2.62, 13.65], [-12.27, 1.74, 14.89], [-14.72, 0.02, 14.88], [-13.49, 4.36, 14.89], [-11.05, 4.34, 14.88], [-14.72, 2.65, 16.14], [-12.25, 6.09, 16.13], [-14.72, 5.33, 17.36], [-12.23, 3.45, 17.31], [-11.01, 0.91, 17.34], [-13.5, 0.91, 17.34], [-12.14, 6.06, 18.52], [-14.72, 2.87, 18.53], [-9.82, 5.3, 7.65], [-7.36, 3.38, 7.65], [-6.13, 0.87, 7.73], [-8.59, 0.87, 7.73], [-7.36, 5.98, 8.66], [-9.81, 2.7, 8.66], [-7.36, 1.71, 10.05], [-9.81, 0.02, 10.05], [-8.59, 4.34, 9.99], [-6.14, 4.34, 9.99], [-9.82, 2.6, 11.18], [-7.36, 6.07, 11.18], [-9.81, 5.2, 12.41], [-7.36, 3.47, 12.41], [-6.13, 0.87, 12.41], [-8.59, 0.87, 12.41], [-7.36, 6.06, 13.64], [-9.82, 2.6, 13.64], [-7.36, 1.7, 14.84], [-9.82, 0.01, 14.86], [-8.59, 4.32, 14.84], [-6.13, 4.29, 14.83], [-9.79, 2.61, 16.11], [-7.33, 5.99, 16.1], [-9.75, 5.23, 17.26], [-7.32, 3.38, 17.27], [-6.14, 0.81, 17.28], [-8.56, 0.81, 17.22], [-7.27, 5.89, 18.53], [-9.65, 2.62, 18.52], [-4.91, 5.3, 7.65], [-2.46, 3.38, 7.65], [-1.23, 0.87, 7.73], [-3.68, 0.87, 7.73], [-2.45, 5.98, 8.66], [-4.91, 2.7, 8.66], [-2.45, 1.71, 10.05], [-4.91, 0.02, 10.05], [-3.68, 4.34, 9.99], [-1.23, 4.34, 9.99], [-4.91, 2.6, 11.18], [-2.45, 6.07, 11.18], [-4.91, 5.2, 12.41], [-2.45, 3.47, 12.41], [-1.23, 0.87, 12.41], [-3.68, 0.87, 12.41], [-2.45, 6.06, 13.64], [-4.91, 2.58, 13.63], [-2.46, 1.7, 14.84], [-4.91, 0.0, 14.85], [-3.69, 4.29, 14.84], [-1.23, 4.32, 14.84], [-4.91, 2.56, 16.1], [-2.49, 5.99, 16.1], [-4.91, 5.2, 17.2], [-2.5, 3.38, 17.27], [-1.26, 0.81, 17.22], [-3.68, 0.81, 17.28], [-2.55, 5.9, 18.53], [-4.91, 2.54, 18.55], [-0.0, 5.3, 7.65], [-17.18, 3.38, 7.65], [-15.95, 0.87, 7.73], [-18.4, 0.87, 7.73], [-17.18, 5.98, 8.66], [-0.0, 2.7, 8.66], [-17.17, 1.71, 10.05], [-19.63, 0.02, 10.05], [-18.4, 4.34, 9.99], [-15.95, 4.34, 9.99], [-0.0, 2.6, 11.18], [-17.18, 6.07, 11.18], [0.0, 5.2, 12.41], [-17.17, 3.47, 12.41], [-15.95, 0.87, 12.41], [-18.4, 0.87, 12.41], [-17.17, 6.08, 13.65], [-19.62, 2.6, 13.64], [-17.18, 1.74, 14.89], [-19.62, 0.01, 14.86], [-18.4, 4.35, 14.88], [-15.95, 4.36, 14.89], [-0.03, 2.61, 16.11], [-17.19, 6.1, 16.13], [-0.07, 5.23, 17.26], [-17.21, 3.45, 17.32], [-15.94, 0.9, 17.36], [-18.43, 0.91, 17.34], [-17.31, 6.06, 18.53], [-0.17, 2.63, 18.52], [-14.74, 5.84, 30.78], [-12.78, 4.66, 29.55], [-14.74, 3.49, 28.07], [-12.77, 2.31, 26.82], [-12.75, 4.5, 24.19], [-14.74, 3.28, 23.03], [-14.74, 5.56, 21.6], [-12.94, 4.32, 20.17], [-18.66, 5.84, 30.78], [-16.7, 4.66, 29.55], [-18.66, 3.49, 28.07], [-16.7, 2.31, 26.82], [-16.72, 4.49, 24.2], [-18.66, 3.37, 22.86], [-18.57, 5.66, 21.39], [-16.54, 4.32, 20.18], [-16.7, 2.37, 30.78], [-14.74, 1.19, 29.55], [-16.7, 6.96, 28.07], [-14.74, 5.78, 26.82], [-14.74, 0.99, 24.25], [-16.7, 6.77, 22.98], [-16.65, 2.09, 21.55], [-14.74, 0.84, 20.22], [-2.96, 5.84, 30.78], [-1.0, 4.66, 29.55], [-2.96, 3.49, 28.07], [-1.0, 2.31, 26.82], [-1.0, 4.6, 24.03], [-2.94, 3.43, 22.73], [-2.92, 5.77, 21.28], [-0.87, 4.58, 20.05], [-1.0, 2.37, 30.78], [-18.66, 1.19, 29.55], [-1.0, 6.96, 28.07], [-18.66, 5.78, 26.82], [-18.67, 1.08, 24.12], [-0.97, 6.89, 22.77], [-0.93, 2.24, 21.28], [-18.5, 1.0, 20.1], [-6.89, 5.84, 30.78], [-4.92, 4.66, 29.55], [-6.89, 3.49, 28.07], [-4.92, 2.31, 26.82], [-4.92, 4.61, 23.96], [-6.9, 3.44, 22.73], [-6.92, 5.77, 21.28], [-4.92, 4.66, 20.03], [-4.92, 2.37, 30.78], [-2.96, 1.19, 29.55], [-4.92, 6.96, 28.07], [-2.96, 5.78, 26.82], [-2.95, 1.13, 23.97], [-4.92, 6.91, 22.73], [-4.92, 2.29, 21.27], [-2.91, 1.17, 19.96], [-10.81, 5.84, 30.78], [-8.85, 4.66, 29.55], [-10.81, 3.49, 28.07], [-8.85, 2.31, 26.82], [-8.84, 4.6, 24.03], [-10.82, 3.37, 22.85], [-10.91, 5.66, 21.39], [-8.97, 4.58, 20.05], [-8.85, 2.37, 30.78], [-6.89, 1.19, 29.55], [-8.85, 6.96, 28.07], [-6.89, 5.78, 26.82], [-6.9, 1.13, 23.97], [-8.88, 6.89, 22.77], [-8.92, 2.24, 21.28], [-6.93, 1.17, 19.95], [-12.78, 2.37, 30.78], [-10.81, 1.19, 29.55], [-12.77, 6.96, 28.07], [-10.81, 5.78, 26.82], [-10.8, 1.09, 24.12], [-12.78, 6.78, 22.98], [-12.83, 2.1, 21.54], [-10.97, 1.0, 20.1]], "largest_force_eV_per_A": 0.034}, "run_times": ["structure search with the learned potential PET-MAD and D3 (200 atoms): 222 s on 16 vCPUs (Intel Xeon).", "r²SCAN+rVV10 relaxation of a slab in our DFT code, 7 runs (80 to 200 atoms): 123 to 1,143 s each on 16 vCPUs (AMD EPYC).", "r²SCAN+rVV10 single point of a slab in our DFT code, 3 runs (200 atoms): 245 to 260 s each on 60 vCPUs (AMD EPYC).", "r²SCAN+rVV10 single point of a slab in our DFT code, 4 runs (80 to 120 atoms): 195 to 271 s each on 16 vCPUs (AMD EPYC)."]}